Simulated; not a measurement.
{"formula": "Ra3Am2O5Te", "space_group": "Pmmm", "property": "refractive index and optical absorption", "method": {"name": "r²SCAN by independent particles, moved to HSE06's gap, without excitons, local fields, phonons or spin–orbit coupling", "program": "dft", "known_error": "We have no test on magnets, and in our tests on 54 other crystals with direct gaps over 1.2 eV, it missed the refractive index measured below the gap by 3% on average."}, "notes": ["Spin–orbit coupling, which is left out, splits a partly filled f shell, and may change the gap and this spectrum markedly.", "The onsets share the error of HSE06's gap. We have no test on such magnets, and in our tests on four magnetic dioxides of actinides HSE06 missed the measured gap by 0.3 eV on average.", "The remaining notes are on the crystal's structure and ground state.", "Nearly all the compounds of Am and Ra from which the hull is built are copies of like elements' compounds, so a missing competing phase is likelier than usual.", "A partly filled 5f shell has several states in r²SCAN, and a calculation can end in one that is up to 0.1 eV per atom above the lowest, with another gap and another ranking of the magnetic orders. An order of the 5f electrons can distort a crystal far more here than it really does: in our tests it strained a cubic one by 3.5%. In our tests against measurement, r²SCAN bound trivalent americium too weakly, by about 0.8 eV for each Am atom, and tetravalent by 0.4. So it can make americium divalent where it really isn't.", "The ground state's moments on americium are the spins alone, without the orbital moments that spin–orbit coupling brings. In trivalent americium, the usual kind, the orbital moment cancels the spin, so americium may really have no moment.", "r²SCAN puts the filled 5f levels of americium too high and the empty ones too low, so the real gap may be much wider than r²SCAN's, as it was by 1.5 to 2 eV in our tests of three dioxides.", "r²SCAN can choose the wrong magnetic order, or give one to a crystal that really has none."], "caution": "Some of these results are doubtful; see the notes after them.", "structure": {"cell": {"a": 4.525, "b": 4.568, "c": 12.439}, "sites": [["Ra", "1a", 0, 0, 0], ["Ra", "2q", 0, 0, 0.3395], ["Am", "2t", 0.5, 0.5, 0.1771], ["O", "1f", 0.5, 0.5, 0], ["O", "2r", 0, 0.5, 0.1857], ["O", "2s", 0.5, 0, 0.2109], ["Te", "1h", 0.5, 0.5, 0.5]], "relaxed_in": "r²SCAN", "starting_structure": "a guess, made by putting other elements into another crystal's structure, with its cell estimated from like compounds, by learned potentials and a fit to DFT's volumes"}, "values": {"refractive_index_at_long_wavelengths": 2.1, "electronic_permittivity": 4.42, "refractive_index_at_589_nm": 2.17, "refractive_index_at_589_nm_by_polarisation": {"along a": 2.16, "along b": 2.14, "along c": 2.21}, "birefringence_at_long_wavelengths": 0.06, "birefringence_at_589_nm": 0.076, "abbe_number": null, "onset_of_direct_absorption_at_1_per_μm_eV": 3.09, "onset_above_band_gap_eV": 0.68, "onset_of_direct_absorption_at_10_per_μm_eV": 4.57, "direct_absorption_at_589_nm_per_μm": 0, "efficiency_of_an_ideal_solar_cell_0.5_μm_thick_by_direct_absorption_percent": 4.4}, "ground_state": {"method": "r²SCAN", "program": "dft", "energy_above_hull_meV_per_atom": 4, "magnetic_order": "antiferromagnetic"}, "notes_on_the_results": {"notes": ["Every transition is moved up by 2.09 eV, which makes the least direct gap 2.53 eV, as in HSE06. The band gap in HSE06 is 2.41 eV, and without phonons nothing is absorbed between the two.", "The transition across r²SCAN's least direct gap is forbidden or nearly so: its Kane energy 2|p|²/m is under 0.01 eV. No transition at that point up to 3.0 eV higher has a mean Kane energy of 1 eV.", "Direct absorption that is under 1 per μm, but can still matter in a thick piece, begins at the least direct gap of 2.53 eV.", "Some polarisation reaches 1 per μm at 2.77 eV, and each has done so by 3.82 eV. But they don't all reach it at once until 4.19 eV. By axis, it is first reached at 3.81 eV along a, 3.16 eV along b and 2.77 eV along c.", "Up to 10 eV, the mean ε₂, smoothed by 0.1 eV, has peaks of 0.52 at 3.3 eV, 5.9 at 6.9 eV and 5.7 at 8.8 eV.", "The mean index rises by 0.0602 from 656 to 486 nm, for an Abbe number of 19.4, which doesn't count, since the crystal absorbs at or near those wavelengths.", "Sunlight (AM1.5G) offers 7.3 mA/cm² above the band gap of 2.41 eV, of which a film 500 nm thick on a mirror, with no reflection at its front, absorbs 2.3 by direct transitions. With only the radiative loss of a perfect absorber with that gap, a film's efficiency would be 4.4%. That is as uncertain as the absorption near the edge.", "The shift exceeds the gap that it corrects, so the strength of the absorption near the edge is uncertain. Where that absorption is strong, the index is uncertain too, even at long wavelengths. In a magnet one shift for all transitions is crude, and those within an ion's own shell, which colour many such crystals, are missing. With Am, spin–orbit coupling could lower the edge by anything from almost nothing to about 1.2 eV, and no value from this spectrum is corrected for that. If p, d or f levels of Am and Te form a band edge, spin–orbit coupling mixes them, which can brighten a weak or forbidden transition, though not one that parity forbids, and can shrink the spread between polarisations. r²SCAN misplaces the f levels of Am, so the transitions from or to them are unreliable.", "The remaining notes are on the crystal's structure and ground state.", "The crystal's relaxation began in space group P4/mmm with 11 atoms in the primitive cell, and didn't keep that symmetry.", "Against the structure on which the magnetic orders were first compared, the lowest one's relaxation strains the crystal by up to 2.2% and shifts atoms by up to 0.19 Å.", "The ground state's band edges weren't searched for again with spin–orbit coupling, so its gap with that may be too wide."]}, "run_times": {"this_property": ["HSE06 single point with band energies, 2 runs (22 atoms, 12 k-points, bands at 3 k-points, spin-polarised): 13 to 25 min each on 32 vCPUs (Intel Xeon).", "PBEsol+U single point, 2 runs (22 atoms, 12 k-points, spin-polarised): 83 s to 2.6 min each on 4 vCPUs (Intel Xeon).", "PBEsol+U search for the lowest filling of the orbitals (22 atoms, 12 k-points, spin-polarised, light settings): 4.6 min on 16 vCPUs (Intel Xeon).", "r²SCAN single point with independent-particle optics, 2 runs (22 atoms, 72 k-points, spin-polarised): 1.7 min (1 k-point for the optics, 106 empty bands) and 60 min (173 empty bands, k·p interpolation between the k-points) on 16 vCPUs (Intel Xeon).", "Together these used 38 vCPU-hours."]}}